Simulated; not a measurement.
{"formula": "Pb2V2O5(SeO3)2", "space_group": "P-1", "property": "electric field gradients and quadrupole couplings", "method": {"name": "r²SCAN", "program": "dft", "known_error": "In our tests on 74 crystals, 83 quadrupole couplings of various elements lay typically 10% from the measured ones, and within 25% four times in five, though small ones can be far off."}, "notes": ["The gradients are for atoms at rest. Vzz is the tensor's principal value of largest size. A coupling is the size of eQVzz/h, for the isotope's tabulated quadrupole moment Q (Stone, IAEA, INDC(NDS)-0833, 2021). A site's number counts its element's sites in the structure's order.", "Spin–orbit coupling is left out, which can move the gradients at and beside Pb. In our tests it moved some heavy elements' by next to nothing, and Bi's in Bi₂Se₃ by over half.", "We haven't compared a gradient at Pb1 and Pb2 with measurement, so the known error doesn't cover it.", "The remaining notes are on the crystal's structure and ground state.", "In our tests on thirteen oxides of pentavalent V, the gap in r²SCAN was from 13% narrower than the measured one to 30% wider, and more often wider."], "caution": "Some of these results are doubtful; see the notes after them.", "values": {"sites": {"Pb1": {"Vzz_1e21_V_per_m2": 15.2, "asymmetry": 0.74}, "Pb2": {"Vzz_1e21_V_per_m2": 9.11, "asymmetry": 0.06}, "V1": {"Vzz_1e21_V_per_m2": -3.6, "asymmetry": 0.96, "Vzz_axis": "at 79° to its shortest bond (to O)", "isotope": "51V", "quadrupole_coupling_size_MHz": 4.53, "highest_NQR_line_MHz": 0.873}, "V2": {"Vzz_1e21_V_per_m2": 4.82, "asymmetry": 0.47, "Vzz_axis": "at 60° to its shortest bond (to O)", "isotope": "51V", "quadrupole_coupling_size_MHz": 6.05, "highest_NQR_line_MHz": 1.27}, "Se1": {"Vzz_1e21_V_per_m2": -36.9, "asymmetry": 0.24}, "Se2": {"Vzz_1e21_V_per_m2": -34.9, "asymmetry": 0.1}, "O1": {"Vzz_1e21_V_per_m2": 13.4, "asymmetry": 0.33, "isotope": "17O", "quadrupole_coupling_size_MHz": 8.29, "highest_NQR_line_MHz": 2.44}, "O2": {"Vzz_1e21_V_per_m2": 2.07, "asymmetry": 0.71, "isotope": "17O", "quadrupole_coupling_size_MHz": 1.28, "highest_NQR_line_MHz": 0.355}, "O3": {"Vzz_1e21_V_per_m2": -1.75, "asymmetry": 0.42, "isotope": "17O", "quadrupole_coupling_size_MHz": 1.08, "highest_NQR_line_MHz": 0.314}, "O4": {"Vzz_1e21_V_per_m2": 13.5, "asymmetry": 0.44, "isotope": "17O", "quadrupole_coupling_size_MHz": 8.33, "highest_NQR_line_MHz": 2.41}, "O5": {"Vzz_1e21_V_per_m2": -2.16, "asymmetry": 0.66, "isotope": "17O", "quadrupole_coupling_size_MHz": 1.34, "highest_NQR_line_MHz": 0.374}, "O6": {"Vzz_1e21_V_per_m2": 13.8, "asymmetry": 0.34, "isotope": "17O", "quadrupole_coupling_size_MHz": 8.57, "highest_NQR_line_MHz": 2.52}, "O7": {"Vzz_1e21_V_per_m2": -3.35, "asymmetry": 0.96, "isotope": "17O", "quadrupole_coupling_size_MHz": 2.07, "highest_NQR_line_MHz": 0.553}, "O8": {"Vzz_1e21_V_per_m2": -2.14, "asymmetry": 0.38, "isotope": "17O", "quadrupole_coupling_size_MHz": 1.32, "highest_NQR_line_MHz": 0.387}, "O9": {"Vzz_1e21_V_per_m2": 13.9, "asymmetry": 0.33, "isotope": "17O", "quadrupole_coupling_size_MHz": 8.6, "highest_NQR_line_MHz": 2.53}, "O10": {"Vzz_1e21_V_per_m2": 12.8, "asymmetry": 0.41, "isotope": "17O", "quadrupole_coupling_size_MHz": 7.9, "highest_NQR_line_MHz": 2.3}, "O11": {"Vzz_1e21_V_per_m2": 13.1, "asymmetry": 0.42, "isotope": "17O", "quadrupole_coupling_size_MHz": 8.12, "highest_NQR_line_MHz": 2.36}}}, "structure": {"cell": {"a": 6.864, "b": 7.191, "c": 9.865, "alpha": 96.62, "beta": 93.55, "gamma": 95.54}, "sites": [["Pb", "2i", 0.1308, 0.4494, 0.2516], ["Pb", "2i", 0.1761, 0.1435, 0.8937], ["V", "2i", 0.333, 0.9433, 0.2474], ["V", "2i", 0.3403, 0.8387, 0.5507], ["Se", "2i", 0.3347, 0.661, 0.9525], ["Se", "2i", 0.3407, 0.4032, 0.5993], ["O", "2i", 0.119, 0.75, 0.9224], ["O", "2i", 0.1204, 0.7327, 0.532], ["O", "2i", 0.1345, 0.7827, 0.2253], ["O", "2i", 0.23, 0.3945, 0.7458], ["O", "2i", 0.2575, 0.1216, 0.1764], ["O", "2i", 0.2659, 0.471, 0.0364], ["O", "2i", 0.3328, 0.0226, 0.4328], ["O", "2i", 0.3666, 0.9745, 0.7078], ["O", "2i", 0.4472, 0.7008, 0.3709], ["O", "2i", 0.4512, 0.819, 0.0893], ["O", "2i", 0.4609, 0.6306, 0.6261]], "relaxed_in": "r²SCAN", "starting_structure": "a measured one from the Crystallography Open Database"}, "ground_state": {"method": "r²SCAN", "program": "dft", "energy_above_hull_meV_per_atom": 0, "magnetic_order": "none"}, "notes_on_the_results": {"notes": ["By Löwdin's projections, V1's d orbitals hold 3.22 electrons, and dxy + dx²−y² − (dxz + dyz)/2 − dz² is −0.05, with z along the axis of Vzz; V2's d orbitals hold 3.23 electrons, and dxy + dx²−y² − (dxz + dyz)/2 − dz² is +0.10, with z along the axis of Vzz. These counts move charge from anions to cations, so they compare only between sites with like neighbours, and to about 0.03 electron. A positive imbalance makes Vzz more positive, but uneven p orbitals, which aren't counted, often outweigh it.", "Where the asymmetry is near 1, Vzz's sign and axis say little."]}, "run_times": {"this_property": ["r²SCAN single point with electric field gradients (34 atoms, 96 k-points): 39 s on 16 vCPUs (AMD EPYC).", "r²SCAN single point (34 atoms, 96 k-points): 57 s on 16 vCPUs (Intel Xeon).", "Together these used 26 vCPU-minutes."]}}